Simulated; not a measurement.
{"formula": "PtAg", "space_group": "P-6m2", "property": "orbital make-up of the electronic states", "method": {"name": "r²SCAN, with Löwdin's projections of the states", "program": "our DFT code", "known_error": "In our tests on 61 crystals, our DFT code and VASP agreed within 0.05 eV on a centre and 1 point on a share nine times in ten, but another choice of orbitals often changes a share by 10 to 60% of itself, and typically moves a centre by 0.1 eV, or by 0.3 for an early metal's d and 0.7 for a metal's p."}, "notes": ["Our DFT code projects the states on free atoms' orbitals, made orthogonal by Löwdin's method, and our own script averages over energy, so counts and shares are approximate.", "A shell's centre is the mean energy of the middle 80% of its filled states, over all its element's atoms, and its marks are the means around their 10% and 90% points. Its count includes its share of the bonds, so a formally empty shell has one too.", "Energies are from the Fermi level, and states are counted down to −12 eV. A shell may have gaps between its marks, so its centre is a mean and needn't be a level. Weight in a distant band can pull a mark far out, and the centre too.", "Densities of states are of both spins, and are converged to about 5%, except beside narrow peaks and in dips. Those at the Fermi level are averaged over about 0.1 eV, so beside a steep edge they take in its tail.", "The rest of the states lies in shells that aren't named, such as most elements' outer s, or in no orbital, as between the atoms. Most metals' empty p shells aren't projected on, so their neighbours' counts and shares take in part of that weight.", "These states are calculated without spin–orbit coupling, which would split Pt 5d."], "values": {"filled_shells": {"Pt 5d": {"electrons_per_atom": 9.1, "centre_eV": -2.83, "lower_mark_eV": -5.5, "upper_mark_eV": -0.9}, "Ag 4d": {"electrons_per_atom": 9.9, "centre_eV": -4.49, "lower_mark_eV": -6.1, "upper_mark_eV": -2.4}}, "states_at_the_fermi_level_per_eV_per_atom": 0.39, "mean_states_per_eV_per_atom_in_ranges_from_the_fermi_level": {"−1.5 to 0 eV": 1.06, "−0.3 to 0 eV": 0.4, "0 to 0.3 eV": 0.39, "0 to 1.5 eV": 0.33}, "shares_at_the_fermi_level_percent": {"Pt 5d": 69, "Ag 4d": 5, "the rest": 26}, "states_at_the_fermi_level_per_eV_per_atom_of_its_element": {"Pt 5d": 0.54, "Ag 4d": 0.038}}, "structure": {"cell": {"a": 2.783, "c": 4.788}, "sites": [["Pt", "1a", 0, 0, 0], ["Ag", "1d", "1/3", "2/3", 0.5]], "relaxed_in": "r²SCAN", "starting_structure": "a calculated one from the Materials Project"}, "ground_state": {"method": "r²SCAN", "program": "our DFT code", "energy_above_hull_meV_per_atom": 11, "magnetic_order": "none"}, "notes_on_the_results": {"notes": ["Within 1.5 eV of the Fermi level the density of states, per eV and atom and averaged over about 0.1 eV, is highest (1.87) at −1.25 eV. Within 1.5 eV of the Fermi level it is lowest (0.30) at the upper end of that range.", "The remaining notes are on the crystal's structure and ground state.", "The crystal lies 11 meV per atom above another structure of this formula, one from the Materials Project in space group R-3m."]}, "run_times": {"this_property": ["Our DFT code, r²SCAN single point with density of states (2 atoms, 1,800 k-points, 10,206-point k-mesh for the density of states): 14 s on 4 vCPUs (AMD EPYC)."]}}